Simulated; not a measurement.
{"formula": "Sc4AsSe3", "space_group": "Cmmm", "property": "Bader charges", "method": {"name": "r²SCAN, with Bader's analysis of the density", "program": "our DFT code", "known_error": "In our tests on over 100 crystals, our DFT code's and VASP's mean charges of an element differed by 0.01 e in the median, and by about 0.3 e at most, in perchlorates, where our DFT code's match a calculation with all the electrons."}, "notes": ["Sites are numbered by element in the order of the structure's list, and are given only where an element's atoms differ by 0.05 e or more.", "A Bader charge is not an oxidation state: in a salt it's usually smaller, and in an alloy it also counts how the atoms share the space.", "Our own script averages the atoms' charges, and gives any maximum of the density on a bond between two like atoms of a non-metal or metalloid to those atoms.", "Electrons between the atoms, as in an electride, count as an atom's unless the density has a maximum there."], "caution": "The crystal's structure or ground state is in some doubt; see the notes after the results.", "values": {"mean_charges_e": {"Sc": 1.61, "As": -1.92, "Se": -1.51}, "charges_of_unlike_sites_e": {"Se1": -1.47, "Se2": -1.53}, "mean_basin_volumes_Å3": {"Sc": 11.4, "As": 29.6, "Se": 29.5}}, "structure": {"cell": {"a": 7.752, "b": 10.948, "c": 3.861}, "sites": [["Sc", "4g", 0.2632, 0, 0], ["Sc", "4j", 0, 0.2581, 0.5], ["As", "2c", 0.5, 0, 0.5], ["Se", "2d", 0, 0, 0.5], ["Se", "4e", 0.25, 0.25, 0]], "relaxed_in": "r²SCAN", "starting_structure": "a calculated one from the Alexandria database"}, "ground_state": {"method": "r²SCAN", "program": "our DFT code", "energy_above_hull_meV_per_atom": 9, "magnetic_order": "none"}, "notes_on_the_results": {"notes": ["The remaining notes are on the crystal's structure and ground state.", "Learned potentials relaxed some other structures of this formula and put them higher, and DFT didn't calculate them, so one may still be lower."]}, "run_times": {"this_property": ["Our DFT code, r²SCAN single point with Bader charges (8 atoms, 600 k-points): 29 s on 4 vCPUs (AMD EPYC)."]}}